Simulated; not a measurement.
{"formula": "NiPdO", "space_group": "P4/mmm", "property": "plasma frequency and Fermi velocity", "method": {"name": "r²SCAN", "program": "The DFT code and BoltzTraP2 26.3.1", "known_error": "In our tests on 28 metals, its plasma frequencies missed the measured ones by 13% in the median and were mostly too high, most of all in the magnets Fe and FeSn, at 1.7 and 2.6 times the measured."}, "notes": ["BoltzTraP2 interpolated the bands from 780 irreducible k-points. The sums over the Fermi surface are at 300 K, without spin–orbit coupling. The plasma frequency is Drude's, unscreened. All electrons are taken to have one mean free path λ, which isn't calculated. Correlations that make electrons heavier are left out.", "These are the figures of the magnetic order that is given, and can change much with that order.", "The remaining notes are on the crystal's structure and ground state.", "Without a U, r²SCAN can turn an insulating oxide or halide with moments into a metal.", "r²SCAN can give a metal moments that are too large, or that the real one lacks, and can choose the wrong order."], "caution": "The crystal's structure or ground state is in some doubt; see the notes after the results.", "structure": {"cell": {"a": 2.841, "c": 4.298}, "sites": [["Ni", "1a", 0, 0, 0], ["Pd", "1d", 0.5, 0.5, 0.5], ["O", "1c", 0.5, 0.5, 0]], "relaxed_in": "r²SCAN", "starting_structure": "a calculated one from the Alexandria database"}, "values": {"plasma_frequency_eV": 4.55, "rms_fermi_velocity_1e5_m_per_s": 4.77, "resistivity_times_mean_free_path_1e-16_ohm_m2": 12.1, "lowest_plasma_frequency_eV": 3.46, "highest_plasma_frequency_eV": 6.17, "resistivity_times_mean_free_path_along_best_axis_1e-16_ohm_m2": 6.44, "resistivity_times_mean_free_path_along_worst_axis_1e-16_ohm_m2": 21.6}, "ground_state": {"method": "r²SCAN", "program": "dft", "energy_above_hull_meV_per_atom": 341, "magnetic_order": "antiferromagnetic"}, "notes_on_the_results": {"notes": ["The plasma frequency is 3.46 eV in the ab plane and 6.17 along c, with a root mean square of 4.55. On their own k-mesh, these sums have 0.40 states per eV and atom at the Fermi level.", "The resistivity times λ is 21.6 × 10⁻¹⁶ Ω m² in the ab plane and 6.44 along c, with a harmonic mean of 12.1.", "The remaining notes are on the crystal's structure and ground state.", "The crystal's relaxation began in space group Cmcm with 12 atoms in the primitive cell, and ended within 0.03 Å of the higher symmetry of space group P4/mmm.", "Started from a learned potential's guess instead, DFT relaxes the crystal into another form, with space group Cmcm and 11.93 Å³ per atom, which is 23 meV per atom lower, and which the energy above the hull doesn't count.", "In its magnetic order, a distortion strains the crystal by up to 0.2%, which is averaged out in the structure that is given."]}, "run_times": {"this_property": ["r²SCAN single point with band energies, 3 runs (6 atoms, 1,152 k-points, spin-polarised): from 19 s (bands at 780 k-points) to 20 s (bands at 320 k-points) on 16 vCPUs (AMD EPYC), summing to 59 s.", "BoltzTraP2, band interpolation and Boltzmann transport, 2 runs (6 atoms, 10 bands): 9 s (296 irreducible k-points) and 14 s (780 irreducible k-points) on 4 vCPUs (AMD EPYC).", "Together these used 17 vCPU-minutes."]}}